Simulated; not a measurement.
{"property": "how strain changes a hop's barrier", "host": "germanium", "formula": "Ge", "defect": "an interstitial As", "symbol": "As_i", "method": "Plane-wave PAW DFT, in a supercell of 256 sites with one k-point away from Γ, Gaussian smearing of 0.01 eV and no symmetry, at 0 K and without vibrations, dispersion or spin–orbit coupling. The starts are the lowest form and the highest saddle of the lowest path for long-range travel that a search with elastic bands had found in r²SCAN, without strain and with an older build. r²SCAN relaxed the atoms to 0.005 eV/Å without strain, and to 0.01 at each strain of the series. The saddle, to twice those forces, came from a minimum-mode search that tested its curvature and order once but not its ends, and was mostly followed by relaxations across that mode and our own Newton steps along it. HSE06 and PBEsol each moved the atoms again, without strain. Each method has its own lattice and elastic constants, and its cutoff's middle is 450 eV in r²SCAN, 390 eV in HSE06 and 390 eV in PBEsol. Each relaxed cell was searched for lower electronic states. A strained one starts from the unstrained structure and magnetic order, so another form may come lower under strain. Dipoles come from the stress less the perfect supercell's, averaged over the defect's own symmetry. Charged formation energies have Kumagai and Oba's correction, with r²SCAN's static permittivity and its slope in the strain. Their dipoles take the band edge's own slope, in place of the program's estimated offset. A barrier is a plain difference of energies.", "known_error": "This kind missed its check against measurements. The main methods missed five measured migration volumes, all small, by 93% of their mean size on average. Only one was in a host with a gap, germanium, where r²SCAN has the right sign but over twice the size. No saddle's anisotropy was checked. A migration volume can depend on the supercell's size, mostly in oxides and Ge. In r²SCAN a larger supercell changed 13 of 77 migration volumes by over 10% and 0.5 Å³, with a median of 19% among those. Ten of them were among the 32 in oxides, and two among the five in Ge.", "definitions": "Strain and stress are positive in tension. The conventional cell's a lies along x and its b in the plane of x and y, and tensors are listed as xx, yy, zz, yz, xz and xy. The elastic dipole is minus the formation energy's slope in the strain, with the atoms' chemical potentials fixed. The relaxation volume is that energy's slope in the pressure, where 1 Å³ is 6.24 meV/GPa. It's the crystal's change of volume at a fixed number of sites. An atom's listed neighbours are only its nearest, and may leave out bonds that are over about a tenth longer. A charged defect's values depend on where its electrons go, and have the Fermi level tied to the valence band's top unless they name the conduction band. Where a strain splits either edge, dipoles and slopes take its mean. Germanium's gap and conduction edge are taken at L, as in the real crystal, though a method can put Γ lower. The barrier is the saddle's energy over the lowest form's, which needn't lie beside it, and leaves out the defect's formation. The migration dipole is the saddle's less the mean over the lowest form's orientations, and a positive migration volume means that pressure raises the barrier. Under biaxial strain the crystal is a film on the named plane with a free face, and under uniaxial stress a bar along the named direction with free sides, both by linear elasticity. Slopes are for the printed orientation under each equivalent plane or direction. The series takes at each sign the one that lowers the energy most, as if the defect could turn, and does so for the form and the saddle separately, so it gives the easiest copy of this hop, which needn't be enough for long-range travel. The barrier's slopes hold only while a strain splits the lowest form's orientations by less than kT.", "notes": ["In this host relaxation volumes, and the slopes that follow from them, depend on the supercell's size. In r²SCAN a larger supercell changed 9 of 13 tested states' relaxation volumes in this host by 12 to 36%.", "Another saddle on the path lay within 0.15 eV of this one, and could become the highest under strain.", "Another form lay within 0.15 eV of the lowest, and could fall below it under strain.", "This charge needn't be the stable one at a given Fermi level."], "host_crystal": {"space_group": "Fd-3m", "a_b_c_Å": {"r²SCAN": [5.676, 5.676, 5.676], "HSE06": [5.686, 5.686, 5.686], "PBEsol": [5.676, 5.676, 5.676]}, "volume_per_atom_Å3": {"r²SCAN": 22.86, "HSE06": 22.98, "PBEsol": 22.85}, "bulk_modulus_GPa": {"r²SCAN": 72, "HSE06": 72, "PBEsol": 68}, "elastic_constants_in_r²SCAN_GPa": {"C11": 127, "C12": 44, "C44": 67}, "band_gap_eV": {"r²SCAN": 0.43, "HSE06": 0.74, "PBEsol": 0.09}, "gap_under_pressure_meV_per_GPa": {"r²SCAN": 46.5, "HSE06": 50.6, "PBEsol": 44.1}}, "lowest_form": {"charge": 1, "net_spin_μB": 0, "structure_in_r²SCAN": {"point_group_within_0.04_Å": "m", "in_words": "One As lies between the sites, with 3 Ge at 2.29 to 2.43 Å. One Ge has 1 As at 2.29 Å and 2 Ge at 2.38 Å, and lies 0.91 Å from a site of Ge, which in the perfect crystal has 4 neighbours at a mean 2.46 Å. The host's other largest moves are Ge by 0.48 Å, Ge by 0.37 Å and Ge by 0.37 Å.", "nearest_atoms_Å": ["Ge -0.28 0.28 -1.08", "As 0.28 -0.28 1.08", "Ge 1.27 -1.27 -2.00", "Ge -1.88 1.88 -1.79", "Ge 1.21 1.91 1.56", "Ge -1.91 -1.20 1.56"]}, "Bader_charges_and_volumes_in_r²SCAN": "As -0.47 e and 23.9 Å³; Ge +0.12 e and 23.2 Å³", "elastic_dipole_eV": {"r²SCAN": [11.0, 11.0, 20.6, 1.0, -1.0, -0.6], "HSE06": [10.5, 10.5, 20.0, 1.0, -1.0, -0.5], "PBEsol": [10.0, 10.0, 17.8, 1.0, -1.0, -0.6]}, "relaxation_volume_Å3": {"r²SCAN": 31.7, "HSE06": 30.3, "PBEsol": 29.7}, "relaxation_volume_with_the_Fermi_level_at_the_conduction_band_Å3": {"r²SCAN": 39.2, "HSE06": 38.5, "PBEsol": 36.7}}, "saddle": {"charge": 1, "net_spin_μB": 0, "structure_in_r²SCAN": {"point_group_within_0.04_Å": "1", "in_words": "One As lies between the sites, with 2 Ge at 2.36 to 2.39 Å and 1 Ge at 2.57 Å. One Ge lies between the sites, with 1 As at 2.36 Å, 2 Ge at 2.41 to 2.53 Å and 1 Ge at 2.73 Å. A site of Ge, which in the perfect crystal has 4 neighbours at a mean 2.46 Å, is empty, with 4 Ge at 2.63 to 2.86 Å from its middle. The host's other largest moves are Ge by 0.41 Å and Ge by 0.35 Å.", "nearest_atoms_Å": ["Ge -0.71 -0.20 -0.90", "As 0.77 -0.15 0.95", "Ge 1.53 2.00 1.67", "Ge -1.65 1.89 -1.62", "Ge 1.42 -1.32 -1.71", "Ge -1.53 -1.14 1.53"]}, "Bader_charges_and_volumes_in_r²SCAN": "As -0.42 e and 24.4 Å³; Ge +0.05 e and 21.6 Å³", "elastic_dipole_eV": {"r²SCAN": [10.3, 11.8, 16.5, 4.4, 6.2, -2.1], "HSE06": [9.7, 11.3, 16.3, 4.6, 5.9, -2.1], "PBEsol": [8.4, 10.9, 15.2, 4.8, 5.3, -2.1]}, "relaxation_volume_Å3": {"r²SCAN": 28.7, "HSE06": 27.5, "PBEsol": 27.1}, "relaxation_volume_with_the_Fermi_level_at_the_conduction_band_Å3": {"r²SCAN": 36.2, "HSE06": 35.7, "PBEsol": 34.2}}, "hop": {"largest_moves_between_its_ends": "Ge by (-1.0, -0.7, -0.1) Å", "barrier_eV": {"r²SCAN": 0.21, "HSE06": 0.21, "PBEsol": 0.09}, "migration_dipole_eV": {"r²SCAN": [-3.9, -2.4, 2.3, 4.4, 6.2, -2.1], "HSE06": [-4.0, -2.4, 2.6, 4.6, 5.9, -2.1], "PBEsol": [-4.2, -1.7, 2.6, 4.8, 5.3, -2.1]}, "migration_volume_Å3": {"r²SCAN": -3.0, "HSE06": -2.8, "PBEsol": -2.6}, "slopes_of_the_barrier": {"meV_per_%_of_biaxial_strain": {"(0 0 1)": {"r²SCAN": 79, "HSE06": 82, "PBEsol": 81}, "(0 1 0)": {"r²SCAN": 0, "HSE06": -2, "PBEsol": 1}, "(1 0 0)": {"r²SCAN": -27, "HSE06": -30, "PBEsol": -44}}, "meV_per_%_of_strain_under_uniaxial_stress": {"[1 1 0]": {"r²SCAN": 60, "HSE06": 62, "PBEsol": 61}, "[1 -1 0]": {"r²SCAN": 17, "HSE06": 19, "PBEsol": 17}, "[1 0 -1]": {"r²SCAN": 63, "HSE06": 60, "PBEsol": 56}, "[0 1 1]": {"r²SCAN": -58, "HSE06": -62, "PBEsol": -71}, "[1 0 1]": {"r²SCAN": -63, "HSE06": -62, "PBEsol": -55}, "[0 1 -1]": {"r²SCAN": 32, "HSE06": 33, "PBEsol": 29}}}, "classical_rates_with_an_assumed_prefactor_of_1e13_per_s": {"at_400_°C": "A method's barrier is under 3 kT, so such a rate doesn't apply."}}, "agreement_of_the_methods": "Each of the defect's volumes and slopes has 3 methods. Of the 13 that aren't close to zero, they agree on every sign, and their range is a median 8% of the largest size.", "series_in_r²SCAN": {"hydrostatic_pressure": {"volume_change_%": [-1.5, 0.0, 1.5], "pressure_GPa": [1.12, 0.0, -1.04], "lowest_form": {"mean_distance_from_As_to_its_3_nearest_Ge_Å": [2.376, 2.383, 2.389]}, "saddle": {"mean_distance_from_As_to_its_3_nearest_Ge_Å": [2.433, 2.439, 2.446]}, "barrier_eV": [0.185, 0.206, 0.225]}, "biaxial_strain_on_(0 0 1)_unless_another_is_named": {"strain_%": [-2.0, -1.0, 0.0, 1.0, 2.0], "stress_GPa": [-3.03, -1.46, 0.0, 1.35, 2.52], "volume_change_per_unit_strain": 1.3, "lowest_form": {"plane": ["(0 0 1)", "(0 0 1)", null, "(0 1 0)", "(0 1 0)"], "mean_distance_from_As_to_its_3_nearest_Ge_Å": [2.364, 2.374, 2.383, 2.387, 2.39]}, "saddle": {"plane": ["(0 0 1)", "(0 0 1)", null, "(1 0 0)", "(1 0 0)"], "mean_distance_from_As_to_its_3_nearest_Ge_Å": [2.428, 2.431, 2.439, 2.448, 2.461]}, "barrier_eV": [0.263, 0.235, 0.206, 0.243, 0.295]}, "uniaxial_stress_along_[1 1 0]_unless_another_is_named": {"strain_%": [-1.0, 0.0, 1.0], "stress_GPa": [-1.42, 0.0, 1.34], "volume_change_per_unit_strain": 0.64, "lowest_form": {"direction": ["[1 1 0]", null, "[1 0 -1]"], "mean_distance_from_As_to_its_3_nearest_Ge_Å": [2.375, 2.383, 2.386]}, "saddle": {"direction": ["[1 0 -1]", null, "[1 0 1]"], "mean_distance_from_As_to_its_3_nearest_Ge_Å": [2.437, 2.439, 2.444]}, "barrier_eV": [0.202, 0.206, 0.195]}}, "run_times": ["r²SCAN relaxation and search for lower states of the perfect supercell, in the DFT code (256 atoms): 252 s on 32 vCPUs (AMD EPYC).", "r²SCAN relaxation and search for lower states, in the DFT code (257 atoms): 289 s on 32 vCPUs (AMD EPYC).", "r²SCAN relaxations and searches for lower states under strain of the perfect supercell, in the DFT code, 7 runs (256 atoms): 372 to 763 s each on 32 vCPUs (AMD EPYC).", "r²SCAN relaxations and searches for lower states under strain, in the DFT code (257 atoms): 2,018 s on 32 vCPUs (AMD EPYC).", "r²SCAN saddle search and search for lower states, in the DFT code (257 atoms): 1,577 s on 32 vCPUs (AMD EPYC).", "r²SCAN saddle searches and searches for lower states under strain, in the DFT code (257 atoms): 3,695 s on 32 vCPUs (AMD EPYC).", "HSE06 relaxation and search for lower states of the perfect supercell, in the DFT code (256 atoms): 84 s on one H200.", "HSE06 relaxation and search for lower states, in the DFT code (257 atoms): 91 s on one H200.", "HSE06 saddle search and search for lower states, in the DFT code (257 atoms): 109 s on one H200.", "PBEsol relaxation and search for lower states of the perfect supercell, in the DFT code (256 atoms): 150 s on 32 vCPUs (AMD EPYC).", "PBEsol relaxation and search for lower states, in the DFT code (257 atoms): 194 s on 32 vCPUs (AMD EPYC).", "PBEsol saddle search and search for lower states, in the DFT code (257 atoms): 332 s on 32 vCPUs (AMD EPYC)."]}